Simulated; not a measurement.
{"formula": "Cs2TcI2Br4", "space_group": "I4/mmm", "property": "band gap", "method": {"name": "HSE06, without phonons or spin–orbit coupling", "program": "dft", "known_error": "In our one test on a magnet of a 4d or 5d metal HSE06's gap was about 2 eV wider than the measured one, and in 44 magnetic insulators of 3d metals it missed by 0.7 eV on average."}, "notes": ["Whether the gap is direct is judged in the zone of the magnetic cell, which is twice as large as the crystal's primitive cell and folds its bands.", "Spin–orbit coupling, which is left out, may change this gap.", "The remaining notes are on the crystal's structure and ground state.", "r²SCAN+rVV10 can choose the wrong magnetic order, or give one to a crystal that really has none."], "values": {"band_gap_eV": 2.3, "gap_type": "direct", "least_direct_gap_eV": 2.3, "band_gap_with_spin_orbit_eV": null}, "structure": {"cell": {"a": 7.836, "c": 10.555}, "sites": [["Cs", "4d", 0, 0.5, 0.25], ["Tc", "2a", 0, 0, 0], ["I", "4e", 0, 0, 0.2597], ["Br", "8h", 0.2281, 0.2281, 0]], "relaxed_in": "r²SCAN+rVV10", "starting_structure": "a calculated one from the Alexandria database"}, "ground_state": {"method": "r²SCAN+rVV10", "program": "dft", "energy_above_hull_meV_per_atom": 7, "band_gap_eV": 1.53, "band_gap_with_spin_orbit_eV": 1.29, "magnetic_order": "antiferromagnetic"}, "notes_on_the_results": {"notes": ["HSE06 with spin–orbit coupling isn't set up here for magnets. The change that the coupling makes in r²SCAN+rVV10 would leave a gap of 2.06 eV, but what it does to this partly filled shell there needn't hold in HSE06."]}, "run_times": {"this_property": ["HSE06 single point with band energies (18 atoms, 18 k-points, bands at 6 k-points, spin-polarised): 52 s on 32 vCPUs (Intel Xeon)."]}}